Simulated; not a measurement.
{"formula": "CsRb2RuCl6", "space_group": "R-3m", "property": "magnetic ground state among collinear orders", "method": {"name": "r²SCAN+rVV10", "program": "dft", "known_error": "On insulators without a U in our tests, it told rightly whether a magnet has a net moment or is an antiferromagnet in 124 of 135, missed measured ordered moments by 0.4 μB on average, and gave an order to 9 of 22 that really have none. Its competing phases and elements may have used any of our builds. Put on one zero, their energies agreed within 0.13 meV per atom in nine of ten, but about one magnetic run in fifty ended in another state."}, "notes": ["The moments are spins alone, and a site's is that within a sphere whose radius is about 0.4 of its atom's shortest bond. That holds only a third to three quarters of a 4d or 5d ion's spin.", "A label such as Ru1 counts that element's sites, in the structure's order.", "Without a U, the gap in r²SCAN+rVV10 of a compound with moments on an open d shell can be several times too narrow."], "caution": "Some of these results are doubtful; see the notes after them.", "values": {"magnetic_order": "ferromagnetic", "kind_of_order_is_decided_in_this_method": false, "net_moment_μB_per_formula_unit": 1.0, "magnetisation_T": 0.033, "site_moments_μB": {"Ru1": 0.75, "Ru2": 0.74}}, "structure": {"cell": {"a": 7.03, "c": 48.883}, "sites": [["Cs", "6c", 0, 0, 0.085], ["Rb", "6c", 0, 0, 0.1887], ["Rb", "6c", 0, 0, 0.3556], ["Ru", "3a", 0, 0, 0], ["Ru", "3b", 0, 0, 0.5], ["Cl", "18h", 0.1578, 0.8422, 0.5285], ["Cl", "18h", 0.1592, 0.8408, 0.9716]], "relaxed_in": "r²SCAN+rVV10", "starting_structure": "a calculated one from the Alexandria database"}, "ground_state": {"method": "r²SCAN+rVV10", "program": "dft", "energy_above_hull_meV_per_atom": 63}, "notes_on_the_results": {"notes": ["The magnetic order is undecided, since the lowest states are too close to rank with confidence. One of them has opposed spins and no net moment, and the values are for another. The spins lie 7.0 Å or more apart and hardly couple, so they would be paramagnetic at all but the lowest temperatures.", "This is the lowest state found from 17 collinear starts. With the two compared states relaxed and with the full k-points, the best other state, in which the share of pairs that are opposed is none of Ru1–Ru1 at 7.03 Å and all of Ru1–Ru2 at 9.10 Å, lies within 0.1 meV per Ru of it. An order that turns over less often, as with two layers up and two down, or unevenly, as with one spin in four, lies closer to parallel spins, at 0.0 meV per Ru with the full k-points, but isn't counted as the best other state.", "Parallel spins gain 166 meV per Ru on leaving the crystal's symmetry, under which the electrons share a degenerate level's orbitals equally. That comes from filling some of those orbitals rather than others, together with the distortion, and mostly from the filling if the atoms hardly move.", "A distortion to a lower symmetry shifts atoms by up to 0.01 Å, which is averaged out in the structure that is given.", "The ground state leaves out spin–orbit coupling, which is strong on Ru, and can change or remove the moments, and with them the order and any gap."]}}